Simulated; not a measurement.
{"formula": "CoRuP", "space_group": "F-43m", "property": "orbital make-up of the electronic states", "method": {"name": "r²SCAN, with Löwdin's projections of the states", "program": "our DFT code", "known_error": "In our tests on 61 crystals, our DFT code and VASP agreed within 0.05 eV on a centre and 1 point on a share nine times in ten, but another choice of orbitals often changes a share by 10 to 60% of itself, and typically moves a centre by 0.1 eV, or by 0.3 for an early metal's d and 0.7 for a metal's p."}, "notes": ["Our DFT code projects the states on free atoms' orbitals, made orthogonal by Löwdin's method, and our own script averages over energy, so counts and shares are approximate.", "A shell's centre is the mean energy of the middle 80% of its filled states, over all its element's atoms, and its marks are the means around their 10% and 90% points. Its count includes its share of the bonds, so a formally empty shell has one too.", "Energies are from the Fermi level, and states are counted down to −12 eV, or −17 for P 3p. A shell may have gaps between its marks, so its centre is a mean and needn't be a level. Weight in a distant band can pull a mark far out, and the centre too.", "Densities of states are of both spins, and are converged to about 5%, except beside narrow peaks and in dips. Those at the Fermi level are averaged over about 0.1 eV, so beside a steep edge they take in its tail.", "The rest of the states lies in shells that aren't named, such as most elements' outer s, or in no orbital, as between the atoms. Most metals' empty p shells aren't projected on, so their neighbours' counts and shares take in part of that weight.", "The remaining notes are on the crystal's structure and ground state.", "r²SCAN puts the magnetic metals Cr, Fe and Co too low in energy beside many of their compounds, so one that has been made can seem unstable, most of all where that element is among its competing phases."], "caution": "The crystal's structure or ground state is in some doubt; see the notes after the results.", "structure": {"cell": {"a": 5.336}, "sites": [["Co", "4a", 0, 0, 0], ["Ru", "4b", 0.5, 0.5, 0.5], ["P", "4c", 0.25, 0.25, 0.25]], "relaxed_in": "r²SCAN", "starting_structure": "a calculated one from the Alexandria database"}, "values": {"filled_shells": {"Co 3d": {"electrons_per_atom": 7.9, "centre_eV": -1.55, "lower_mark_eV": -4.0, "upper_mark_eV": -0.4}, "Ru 4d": {"electrons_per_atom": 7.3, "centre_eV": -2.87, "lower_mark_eV": -6.0, "upper_mark_eV": -0.5}, "P 3p": {"electrons_per_atom": 3.5, "centre_eV": -5.57, "lower_mark_eV": -6.9, "upper_mark_eV": -3.1}}, "states_at_the_fermi_level_per_eV_per_atom": 1.07, "mean_states_per_eV_per_atom_in_ranges_from_the_fermi_level": {"−1.5 to 0 eV": 1.64, "−0.3 to 0 eV": 1.38, "0 to 0.3 eV": 0.7, "0 to 1.5 eV": 0.38}, "shares_at_the_fermi_level_percent": {"Ru 4d": 43, "Co 3d": 42, "P 3p": 5, "the rest": 11}, "states_at_the_fermi_level_per_eV_per_atom_of_its_element": {"Co 3d": 1.35, "Ru 4d": 1.36, "P 3p": 0.15}}, "ground_state": {"method": "r²SCAN", "program": "our DFT code", "energy_above_hull_meV_per_atom": 90, "magnetic_order": "antiferromagnetic", "kind_of_order_is_decided_in_this_method": false}, "notes_on_the_results": {"notes": ["Within 1.5 eV of the Fermi level the density of states, per eV and atom and averaged over about 0.1 eV, is highest (2.17) at −1.25 eV. It stays above half of that from −1.73 to −0.03 eV, which reaches beyond those 1.5 eV. Within 1.5 eV of the Fermi level it is lowest (0.21) at +1.35 eV.", "The remaining notes are on the crystal's structure and ground state.", "The crystal lies 90 meV per atom above another structure of this formula, one built by analogy with a form of FeCoP, in space group Pnma.", "The magnetic order is undecided, since the lowest states are too close to rank with confidence. DFT often gives a metal weak moments that the real one lacks, so this one's may not be real.", "In its magnetic order, a distortion strains the crystal by up to 0.6%, which is averaged out in the structure that is given."]}, "run_times": {"this_property": ["Our DFT code, r²SCAN single point with density of states (12 atoms, 600 k-points, 3,240-point k-mesh for the density of states, spin-polarised): 3.9 min on 16 vCPUs (AMD EPYC)."]}}